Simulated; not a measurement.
{"formula": "Zr2Pd2GaSb", "space_group": "I-42d", "property": "electric field gradients and quadrupole couplings", "method": {"name": "r²SCAN", "program": "dft", "known_error": "In our tests on 74 crystals, 83 quadrupole couplings of various elements lay typically 10% from the measured ones, and within 25% four times in five, though small ones can be far off."}, "notes": ["The gradients are for atoms at rest. Vzz is the tensor's principal value of largest size. A coupling is the size of eQVzz/h, for the isotope's tabulated quadrupole moment Q (Stone, IAEA, INDC(NDS)-0833, 2021).", "Spin–orbit coupling is left out, which can move the gradients at and beside Sb. In our tests it moved some heavy elements' by next to nothing, and Bi's in Bi₂Se₃ by over half.", "The remaining notes are on the crystal's structure and ground state.", "In an intermetallic compound, boride, carbide or silicide of a transition metal, the gap in r²SCAN can be too wide as well as too narrow."], "caution": "Some of these results are doubtful; see the notes after them.", "values": {"sites": {"Zr": {"Vzz_1e21_V_per_m2": 2.61, "asymmetry": 1.0, "isotope": "91Zr", "quadrupole_coupling_size_MHz": 11.1, "highest_NQR_line_MHz": 2.94}, "Pd": {"Vzz_1e21_V_per_m2": null}, "Ga": {"Vzz_1e21_V_per_m2": -0.97, "asymmetry": 0.0, "isotope": "69Ga", "quadrupole_coupling_size_MHz": 4.01, "highest_NQR_line_MHz": 2.01}, "Sb": {"Vzz_1e21_V_per_m2": 2.05, "asymmetry": 0.0, "Vzz_axis": "along c", "isotope": "121Sb", "quadrupole_coupling_size_MHz": 27.0, "highest_NQR_line_MHz": 8.09}}}, "structure": {"cell": {"a": 6.266, "c": 12.507}, "sites": [["Zr", "8c", 0, 0, 0.2441], ["Pd", "8d", 0.246, 0.25, 0.125], ["Ga", "4a", 0, 0, 0], ["Sb", "4b", 0, 0, 0.5]], "relaxed_in": "r²SCAN", "starting_structure": "a calculated one from the Open Quantum Materials Database"}, "ground_state": {"method": "r²SCAN", "program": "dft", "energy_above_hull_meV_per_atom": 0, "magnetic_order": "none"}, "notes_on_the_results": {"notes": ["In 10²¹ V/m², Vzz comes out as −6.4 (asymmetry 0.88) at Pd. That isn't given as a value, since it's what is left of large parts that cancel, on which our codes have disagreed.", "By Löwdin's projections, Sb's p orbital along the axis of Vzz holds 1.26 electrons, and the two across it 1.26 each on average. These counts move charge from anions to cations, so they compare only between sites with like neighbours, and to about 0.03 electron. In our tests an imbalance of under 0.2 electron followed the gradient poorly.", "Where the asymmetry is near 1, Vzz's sign and axis say little."]}, "run_times": {"this_property": ["r²SCAN single point with electric field gradients (12 atoms, 147 k-points): 18 s on 4 vCPUs (AMD EPYC).", "r²SCAN single point (12 atoms, 147 k-points): 25 s on 4 vCPUs (AMD EPYC).", "Together these used 2.9 vCPU-minutes."]}}